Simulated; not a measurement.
{"formula": "BiTaO4", "space_group": "Pnna", "property": "point defect", "of": {"defect": "interstitial Ta"}, "method": {"name": "HSE06 supercell at one k-point, with the atoms held where r²SCAN left them after a search in PBEsol, and corrected for its size", "program": "VASP 6.6.1, with our DFT code for the band gap and the permittivities, and pydefect 0.10.1 for the correction", "known_error": "This sort of defect wasn't checked systematically, but donors' levels deeper than 0.1 eV were 0.3 eV from measured ones on average, and anion vacancies' 0.5 eV."}, "notes": ["Charges from +5 to +1 were calculated, in a supercell of 96 atoms whose images lie 11.3 Å apart. There, at one mean-value k-point, away from Γ, VASP relaxed 13 defect structures with PBEsol, and then, with r²SCAN, the best at each charge that the defect held. A relaxation stops, often at its first step in the second functional, once it is predicted to gain under 4 meV more in the first or 8 meV in the second, and that gain is counted. One that runs out of steps may have up to 50 meV left. The size correction (after Kumagai and Oba) uses a static permittivity of 30 to 112 by axis.", "Only its likeliest places were calculated, so a lower one may have been missed. Only the nearest neighbours are listed, so longer bonds may be left out.", "In such a compound of Bi and Ta, HSE06's gap may be too wide as well as too narrow, and the levels' depths err with it.", "The remaining notes are on the crystal's structure and ground state.", "With spin–orbit coupling a gap in r²SCAN is usually too narrow, so it needn't be nearer the real one than the gap without."], "caution": "Some of these results are doubtful; see the notes after them.", "structure": {"cell": {"a": 5.66, "b": 11.801, "c": 4.985}, "sites": [["Bi", "4c", 0.25, 0, 0.2209], ["Ta", "4d", 0.6361, 0.25, 0.25], ["O", "8e", 0.0849, 0.0977, 0.9123], ["O", "8e", 0.1435, 0.6959, 0.0058]], "relaxed_in": "r²SCAN", "starting_structure": "a measured one from the Crystallography Open Database"}, "values": {"host_band_gap_eV": 4.45, "stable_charges": null, "transition_levels": [{"charges": "+5/+1", "above_valence_band_eV": 3.06, "below_conduction_band_eV": 1.39}, {"charges": "+1/0", "above_valence_band_eV": null, "below_conduction_band_eV": null}]}, "ground_state": {"method": "r²SCAN", "program": "our DFT code", "energy_above_hull_meV_per_atom": 0, "magnetic_order": "none"}, "notes_on_the_results": {"notes": ["VASP then ran HSE06 on five of the defect's structures and on the perfect cell, with the atoms held. Those are the states that were stable in r²SCAN or might become so, with any other spin that lay lowest in PBEsol but that neither of the two could hold, and the hybrid hasn't tested any other charge. The valence-band top is the perfect cell's highest level, moved by r²SCAN's step from its k-point to the true top, and the gap of 4.5 eV is HSE06's by our DFT code. These values leave out spin–orbit coupling, which narrows the ground state's gap by 0.27 eV.", "The study in r²SCAN has these doubts. No charge more negative than +1 was calculated. The defect may rearrange again to take more carriers, so which of those are stable isn't known. The hybrid ran only on its structures, so a level beside a charge of 0 isn't settled here either.", "As the Fermi level rises through the gap, the defect's charge seems to go from +5 to +1, then 0. (+5/+1) lies 3.06 eV above the valence-band top and 1.39 eV below the conduction-band bottom. It takes more than one electron at once (negative U), and there the charge +4 lies 0.29 eV higher, +3 lies 0.18 eV higher and +2 lies 0.30 eV higher. (+1/0) isn't settled: at a charge of 0, its electron might trap itself in so polar a crystal, and no distortion that would trap it was calculated. It isn't known whether the defect can turn negative.", "Counting from the valence-band top, the study from r²SCAN's energies, in the same gap, has (+5/+1) at 3.03 eV; (+1/0) not settled. Not all of that study's levels are settled.", "At a charge of +1, it has 4 O at 1.84 to 2.02 Å, and 2 Bi atoms have moved 0.8 to 1.0 Å away from it. At a charge of +5, it has 6 O at 1.89 to 2.20 Å, and one Bi atom has moved 0.8 Å away from it.", "Where Ta has a partly filled d or f shell, its levels are less sure, since its structures and spins come from semilocal functionals, and a hybrid too can misplace such a shell. At a charge of +5 the correction for the cell's size is 1.4 eV. It takes the charge as a point, and hasn't been tested here at so high a charge, so what rests on that state is less sure than usual.", "The remaining notes are on the crystal's structure and ground state.", "Without spin–orbit coupling, a wide gap in r²SCAN of an oxide of Bi is typically within about 10% of the measured edge of absorption."]}, "run_times": {"this_property": ["Our DFT code, r²SCAN single point (24 atoms, 24 k-points): 12 s on 4 vCPUs (AMD EPYC).", "Our DFT code, HSE06 single point with band energies (24 atoms, 18 k-points, bands at 3 k-points): 68 s on 16 vCPUs (AMD EPYC).", "Our DFT code, r²SCAN single point with band energies (24 atoms, 64 k-points, bands at 4 k-points): 22 s on 4 vCPUs (AMD EPYC).", "Our DFT code, r²SCAN DFPT Γ-point phonons, permittivity and Born charges with their ground state (24 atoms, 24 k-points, further k-points of its own for the field's response): 68 s on 16 vCPUs (AMD EPYC).", "Our DFT code, r²SCAN DFPT Γ-point phonons with their ground state (24 atoms, 120 k-points): 2.3 min on 16 vCPUs (AMD EPYC).", "pydefect, finite-size charge corrections, 23 runs: 2 to 3 s each on 4 vCPUs, summing to 57 s.", "Its runs, timed or not, include those on the perfect crystal, and the semilocal search for the defect's structures."]}}